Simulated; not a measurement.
{"formula": "Y3ScS6", "space_group": "R-3", "property": "relaxed structure and formation energy", "method": {"name": "r²SCAN", "program": "dft", "known_error": "On compounds other than oxides and halides in our tests, it missed measured formation enthalpies by 0.06 eV per atom and volumes by 1.6% on average. Its competing phases and elements may have used any of our builds. Put on one zero, their energies agreed within 0.13 meV per atom in nine of ten, but about one magnetic run in fifty ended in another state."}, "notes": ["A learned potential took the relaxation's first steps, and DFT finished it. No distortion of lower symmetry was looked for, except any that an order of spins or orbitals brings, so the crystal may be unstable against one.", "The hull is built from a list of measured and predicted phases of these elements, in the same method. Most of those were relaxed by a learned potential and then loosely by DFT, which in a few left the potential's cell as it was.", "In our tests the cohesive energies of 22 transition metals missed by 0.4 eV per atom on average, and a compound carries its elements' errors in proportion.", "A label such as Sc1 counts that element's sites, in the structure's order.", "The formation energy is relative to hcp Y (ferromagnetic in r²SCAN, unlike the real metal; the moments lower that metal by about 40 meV per Y atom), hcp Sc (ferromagnetic in r²SCAN, unlike the real metal; the moments lower that metal by about 40 meV per Sc atom) and orthorhombic S₈.", "The gap in r²SCAN is typically 20 to 30% too narrow, by our tests."], "structure": {"cell": {"a": 11.283, "c": 13.362}, "sites": [["Y", "18f", 0.0504, 0.2712, 0.2008], ["Sc", "3a", 0, 0, 0], ["Sc", "3b", 0, 0, 0.5], ["S", "18f", 0.0208, 0.2049, 0.398], ["S", "18f", 0.0309, 0.1912, 0.882]], "relaxed_in": "r²SCAN", "before_relaxation": {"source": "a calculated one from the Alexandria database", "space_group": "R-3", "cell": {"a": 11.313, "c": 13.416}, "sites": [["Y", "18f", 0.0508, 0.2714, 0.2007], ["Sc", "3a", 0, 0, 0], ["Sc", "3b", 0, 0, 0.5], ["S", "18f", 0.0209, 0.2052, 0.3982], ["S", "18f", 0.0313, 0.1913, 0.8819]]}}, "values": {"formation_energy_eV_per_atom": -2.34, "energy_above_hull_meV_per_atom": 19, "cohesive_energy_eV_per_atom": 5.75, "band_gap_eV": 2.84, "gap_is_direct": false, "least_direct_gap_eV": 2.88, "density_g_per_cm3": 3.41, "volume_Å3_per_atom": 24.55, "magnetic_order": "none", "dimensions_of_bonding": 3, "is_polar": false, "nearest_neighbours_Å": {"Sc–S": 2.55, "Y–S": 2.7}, "neighbours": {"Y": "6 S at 2.70 to 2.80 Å", "Sc1": "6 S at 2.55 Å [ScS₆ octahedron, angles 86 to 94°]", "Sc2": "6 S at 2.59 Å [ScS₆ octahedron, angles 85 to 95°]", "S1": "1 Sc at 2.59 Å and 3 Y (1 at 2.71, 1 at 2.77 and 1 at 2.80 Å)", "S2": "1 Sc at 2.55 Å and 3 Y (1 at 2.70, 1 at 2.72 and 1 at 2.79 Å)"}, "shortest_distances_of_other_pairs_Å": {"Y–Sc": 3.89}, "lowest_mixture_of_other_formulas": [{"formula": "Y2S3", "space_group": "Ia-3", "share_of_atoms": 0.667, "formation_energy_eV_per_atom": -2.408, "structure_is_by_analogy": true}, {"formula": "YSc3S6", "space_group": "C2/m", "share_of_atoms": 0.333, "formation_energy_eV_per_atom": -2.26, "structure_is_from": "our own calculations"}], "energy_above_that_mixture_meV_per_atom": 19}, "notes_on_the_results": {"notes": ["Through its 6 S, Y shares edges with 4 Y and 2 Sc, and corners with 4 Y (Y–S–Y 124 to 126°) and 2 Sc. Through its 6 S, each Sc shares edges with 6 Y, and corners with 6 Y.", "Another structure of this formula, one built by analogy with a form of Er₃ScS₆, in space group P2_1/m, lies 7 meV per atom below the crystal. That structure has a formation energy of −2.346 eV per atom and 22.2 Å³ per atom, and is listed with 20 atoms in its primitive cell. On its own mesh of k-points, that structure's gap is 1.3 eV in r²SCAN.", "The Y₂S₃ in the mixture lies 9 meV per atom below a measured form, which is in space group P2_1/m (COD 4030479).", "No moments survive from a start with parallel spins.", "The band gap is indirect, from Γ to a point near k = (0.55, −0.29, 0.12). The least direct gap lies at Γ. Here k is in the reciprocal axes of the conventional cell."]}, "run_times": {"relaxation_and_ground_state": ["The learned potential PET-MAD, first guess at the structure, which DFT may not use (20 atoms): 14 s on 4 vCPUs (AMD EPYC).", "r²SCAN single point (20 atoms, 3×3×3 k-mesh, spin-polarised): 20 s on 4 vCPUs (AMD EPYC).", "r²SCAN single point (20 atoms, 81 k-points): 8 s on 16 vCPUs (AMD EPYC).", "r²SCAN relaxation (20 atoms, 3×3×3 k-mesh, 4 steps): 8 s on 16 vCPUs (AMD EPYC).", "r²SCAN single point with band energies, 3 runs (20 atoms, 3×3×3 k-mesh): from 8 s (bands at 40 k-points) to 10 s (bands at 35 k-points) on 16 vCPUs (AMD EPYC), summing to 26 s.", "Together these used 13 vCPU-minutes."]}}